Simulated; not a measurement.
{"formula": "MgCo5(P2O7)4", "space_group": "P1", "property": "orbital make-up of the electronic states", "method": {"name": "r²SCAN+U (U = 2.3 eV on Co), with Löwdin's projections of the states", "program": "our DFT code", "known_error": "In our tests on eleven compounds of Cr to Ni, VASP's U, which acts on other orbitals than our DFT code's, gave the d states 1 to 9 points more of the valence edge, in one made the lowest empty state another band's, and moved the d states' centre up by up to 0.4 eV and the anion's p down by up to 0.6 in the five where those were compared, while another choice of orbitals often changes a share by 10 to 60% of itself."}, "notes": ["Our DFT code projects the states on free atoms' orbitals, made orthogonal by Löwdin's method, and our own script averages over energy, so counts and shares are approximate.", "A shell's centre is the mean energy of the middle 80% of its filled states, over all its element's atoms, and its marks are the means around their 10% and 90% points. Its count includes its share of the bonds, so a formally empty shell has one too.", "What a shell has below the lowest energy that is counted, as in the 2s bands of N, O and F, is left out, so its count can be short.", "Energies are from the valence-band top, and states are counted down to −12 eV. A shell may have gaps between its marks, so its centre is a mean and needn't be a level. Weight in a distant band can pull a mark far out, and the centre too.", "The U lowers the filled states of the shell that it acts on and raises the empty ones, so these figures depend on its size.", "The shares of the highest filled and the lowest empty state are means over any states that are degenerate with them. Those within 0.3 eV can differ, since a flatter band nearby can outweigh that state.", "The rest of the states lies in shells that aren't named, such as most elements' outer s, or in no orbital, as between the atoms. Most metals' empty p shells aren't projected on, so their neighbours' counts and shares take in part of that weight.", "The remaining notes are on the crystal's structure and ground state.", "In our tests on oxides, the gap in r²SCAN with a U missed measured ones by 0.5 eV on average, and was about as often too wide as too narrow.", "r²SCAN+U can choose the wrong magnetic order, or give one to a crystal that really has none."], "caution": "The crystal's structure or ground state is in some doubt; see the notes after the results.", "structure": {"cell": {"a": 6.274, "b": 8.261, "c": 9.922, "alpha": 72.67, "beta": 87.97, "gamma": 86.09}, "sites": [["Mg", "1a", -0.0513, 0.0081, 0.0256], ["Co", "1a", 0.3523, 0.9306, 0.6699], ["Co", "1a", 0.3071, 0.8942, 0.2579], ["Co", "1a", 0.5076, 0.3035, 0.6093], ["Co", "1a", 0.689, 0.6942, -0.0172], ["Co", "1a", 0.6621, 0.6695, 0.546], ["P", "1a", 0.1849, 0.643, 0.9257], ["P", "1a", 0.1706, 0.5991, 0.6334], ["P", "1a", 0.2756, 0.2394, 0.3594], ["P", "1a", 0.4573, 0.0655, 0.9332], ["P", "1a", 0.5265, 0.5348, 0.2916], ["P", "1a", 0.7174, 0.3536, 0.8688], ["P", "1a", 0.8046, 0.9725, 0.2935], ["P", "1a", 0.8403, 0.0088, 0.5878], ["O", "1a", 0.0541, -0.0501, 0.6594], ["O", "1a", -0.0054, 0.8712, 0.2472], ["O", "1a", 0.1211, 0.578, 0.7952], ["O", "1a", 0.0721, 0.3344, 0.3643], ["O", "1a", 0.2405, 0.4996, 0.0489], ["O", "1a", 0.3473, 0.7288, 0.5862], ["O", "1a", 0.2759, 0.0017, 0.0379], ["O", "1a", 0.2519, 0.4257, 0.6223], ["O", "1a", 0.2817, 0.1025, 0.2829], ["O", "1a", 0.3793, 0.7559, 0.8663], ["O", "1a", 0.3784, 0.1498, 0.5076], ["O", "1a", 0.3364, 0.6656, 0.2715], ["O", "1a", 0.3992, 0.0966, 0.7777], ["O", "1a", 0.4623, 0.3597, 0.2801], ["O", "1a", 0.5122, 0.2446, 0.9407], ["O", "1a", 0.6112, 0.4953, 0.4415], ["O", "1a", 0.6544, 0.9403, 0.9725], ["O", "1a", 0.6494, 0.4376, 0.715], ["O", "1a", 0.6936, 0.6003, 0.1765], ["O", "1a", 0.7278, 0.4893, 0.9402], ["O", "1a", 0.7676, 0.1787, 0.6061], ["O", "1a", 0.7564, 0.1214, 0.1691], ["O", "1a", 0.6165, 0.8596, 0.3502], ["O", "1a", 0.6702, 0.8775, 0.646], ["O", "1a", 0.9066, 0.2305, 0.8834], ["O", "1a", 0.8781, 0.027, 0.4262], ["O", "1a", 0.9884, 0.7612, 0.9469], ["O", "1a", 0.9726, 0.6641, 0.5516]], "relaxed_in": "r²SCAN+U (U = 2.3 eV on Co)", "starting_structure": "a calculated one from the Materials Project"}, "values": {"filled_shells": {"Co 3d": {"electrons_per_atom": 6.9, "centre_eV": -4.78, "lower_mark_eV": -7.8, "upper_mark_eV": -1.2}, "P 3p": {"electrons_per_atom": 1.1, "centre_eV": -6.06, "lower_mark_eV": -9.7, "upper_mark_eV": -2.5}, "O 2p": {"electrons_per_atom": 5.0, "centre_eV": -3.7, "lower_mark_eV": -7.8, "upper_mark_eV": -1.1}}, "shares_within_0.3_eV_of_the_valence_band_top_percent": {"Co 3d": 50, "O 2p": 47, "P 3p": 1, "the rest": 2}, "shares_within_0.3_eV_of_the_conduction_band_bottom_percent": {"Co 3d": 71, "O 2p": 26, "P 3p": 1, "the rest": 1}, "shares_of_the_highest_filled_state_percent": {"Co 3d": 68, "O 2p": 31, "the rest": 1}, "shares_of_the_lowest_empty_state_percent": {"Co 3d": 71, "O 2p": 26, "P 3p": 1, "the rest": 2}}, "ground_state": {"method": "r²SCAN+U", "program": "our DFT code", "energy_above_hull_meV_per_atom": 95, "magnetic_order": "antiferromagnetic", "kind_of_order_is_decided_in_this_method": false}, "notes_on_the_results": {"notes": ["The remaining notes are on the crystal's structure and ground state.", "The crystal's relaxation moved far from the starting structure.", "The electrons with a U may settle in several states, and this is the lowest that a search found in this cell."]}, "run_times": {"this_property": ["Our DFT code, r²SCAN+U single point with density of states (84 atoms, 36 k-points, 6×6×6 k-mesh for the density of states, spin-polarised): 47 min on 16 vCPUs (AMD EPYC)."]}}